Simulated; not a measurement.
{"formula": "NaIn(TeO3)2", "space_group": "Pbca", "property": "the gap and the moments in a hybrid functional", "method": {"name": "a hybrid functional, starting from the crystal as relaxed in r²SCAN", "program": "dft", "settings": {"hybrid": "r2SCANh"}, "run_in": "r²SCANh", "as_run": ["The DFT code calculated the crystal as relaxed in r²SCAN, with no atom moved, in r²SCANh, which has 10% exact exchange at every range, with the rest of exchange and correlation from r²SCAN."], "in_general": "Bands and any moments are made self-consistent in the hybrid from the ground state's magnetic order, with atoms held and without spin–orbit coupling. The less a crystal screens, the more exact exchange it needs. In our tests against 125 nonmagnetic solids' measured gaps, HSE06 was mostly nearer where PBE0 gave under 5 eV, which averaged 0.5 too wide. PBE0 was nearer above. Beyond 6.5 eV both fell short. The DFT code gives the levels and the moments, and our own scripts find the band edges among them."}, "notes": ["The DFT code calculated the crystal as relaxed in r²SCAN, with no atom moved, in r²SCANh, which has 10% exact exchange at every range, with the rest of exchange and correlation from r²SCAN."], "values": {"band_gap_by_r²SCANh_in_eV": 4.26}, "structure": {"cell": {"a": 8.314, "b": 13.644, "c": 10.667}, "sites": [["Na", "8c", 0.1072, 0.1423, 0.2675], ["In", "8c", 0.2055, 0.0136, 0.0031], ["Te", "8c", 0.0305, 0.0813, 0.7183], ["Te", "8c", 0.1529, 0.745, 0.0176], ["O", "8c", 0.001, 0.5134, 0.6269], ["O", "8c", 0.0989, 0.7329, 0.6837], ["O", "8c", 0.1047, 0.5325, 0.1338], ["O", "8c", 0.1594, 0.1683, 0.0463], ["O", "8c", 0.1839, 0.5555, 0.8304], ["O", "8c", 0.236, 0.1385, 0.4757]], "relaxed_in": "r²SCAN", "starting_structure": "a measured one from the Crystallography Open Database"}, "notes_on_the_results": {"notes": ["Band gap (r²SCANh): 4.26 eV, direct, at Γ. r²SCAN's own gap is 3.55 eV, and direct."]}, "run_times": {"this_calculation": ["r²SCANh single point with band energies (80 atoms, 4 k-points, bands at 6 k-points): 1.9 min on 32 vCPUs (AMD EPYC)."]}}